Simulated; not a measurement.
{"formula": "ZrO2", "space_group": "Pca2_1", "property": "point defect", "of": {"defect": "As on Zr's site"}, "method": {"name": "DD-RSH-CAM supercell at one k-point, with the atoms relaxed from where r²SCAN left them after a search in PBEsol, and corrected for its size, with r²SCAN's changes of energy in a larger supercell of 192 atoms", "program": "VASP 6.6.1, with our DFT code for the band gap and the permittivities, and pydefect 0.10.1 for the correction", "known_error": "Seventeen donors' levels were 0.19 eV from measured ones on average, but the six deeper than 0.1 eV were 0.4 off and the worst 1.7; those tests had no larger supercell and no relaxation in the hybrid. This method failed a later check on impurities of many sorts, though it would have passed without the cases in Ge. It missed 6 of 24 measured levels, and we allowed at most a fifth. With each missed one put at a band edge, it was off by 19% of the gap on average, and a guess of mid-gap by 28%. That leaves out 82 more, which it hadn't settled or hadn't been run for. Of the 17 in hosts other than Ge it missed 3, and was off by 14%, against that guess's 25%."}, "notes": ["Charges from +1 to −1 were calculated, in a supercell of 96 atoms whose images lie 10.6 Å apart. There, at one mean-value k-point, away from Γ, VASP relaxed 21 defect structures with PBEsol, and then, with r²SCAN, the best at each charge that the defect held. A relaxation stops, often at its first step in the second functional, once it is predicted to gain under 4 meV more in the first or 8 meV in the second, and that gain is counted. One that runs out of steps may have up to 50 meV left. The size correction (after Kumagai and Oba) uses a static permittivity of 22 to 28 by axis.", "VASP then relaxed the perfect cell and four of the defect's structures in DD-RSH-CAM, on the same lattice. The perfect cell's atoms moved by up to 0.06 Å, which gained 0.17 eV, and the defect's structures were given the same moves beforehand. The valence-band top is the perfect cell's highest level, moved by r²SCAN's step from its k-point to the true top. The gap of 6.44 eV is DD-RSH-CAM's by our DFT code on r²SCAN's structure, plus the 0.04 eV by which relaxing widened it at the cell's k-point. DD-RSH-CAM's share of exact exchange falls from 100% at short range to 20% at long range, which is the inverse of the crystal's electronic permittivity, and is half way between at 0.3 Å. Where a band edge is made of d levels whose shell isn't full, DD-RSH-CAM's gap can be far too wide: by 1 to 3 eV in the monoxides from MnO to NiO (Liu et al., 2020, J. Phys.: Condens. Matter 32, 015502). In our tests it is 0.7 eV too wide in TiO₂, whose shell is empty, and in LiCoO₂, whose cobalt has no moment, it is 6.5 eV where HSE06 gives 4.2.", "Only the nearest neighbours are listed, so longer bonds may be left out.", "The remaining notes are on the crystal's structure and ground state.", "The gap in r²SCAN is typically 20 to 30% too narrow, by our tests."], "structure": {"cell": {"a": 5.287, "b": 5.073, "c": 5.098}, "sites": [["Zr", "4a", 0.0306, 0.2336, 0], ["O", "4a", 0.1342, 0.4323, 0.3582], ["O", "4a", 0.2294, 0.9637, 0.7512]], "relaxed_in": "r²SCAN", "starting_structure": "a calculated one from the Materials Project"}, "values": {"host_band_gap_eV": 6.44, "stable_charges": [1, -1], "transition_levels": [{"charges": "+1/-1", "above_valence_band_eV": 3.2, "below_conduction_band_eV": 3.24}]}, "ground_state": {"method": "r²SCAN", "program": "our DFT code", "energy_above_hull_meV_per_atom": 17, "magnetic_order": "none"}, "notes_on_the_results": {"notes": ["With r²SCAN, VASP also relaxed the states that are stable or nearly so in a larger supercell, of 192 atoms whose images lie 14.4 Å apart, and corrected them likewise. That changed their energies by +0.04 eV at +1, 0.00 eV at 0 and −0.02 eV at −1. DD-RSH-CAM wasn't run in that cell, and its energies at those charges are given the same changes.", "As the Fermi level rises through the gap, the defect's charge goes from +1 to −1. (+1/−1) lies 3.20 eV above the valence-band top and 3.24 eV below the conduction-band bottom. It takes more than one electron at once (negative U), and there the charge 0 lies 0.62 eV higher.", "Counting from the valence-band top, the study from r²SCAN's energies, in HSE06's gap of 5.5 eV, has (+1/−1) at 2.48 eV. That puts (+1/−1) 3.02 eV below HSE06's conduction-band bottom.", "At a charge of +1, it has 6 O at 1.77 to 2.05 Å, where Zr had 7 O at 2.04 to 2.32 Å (of which 1 O is now 3.07 Å away), and lies 0.3 Å off the site. At a charge of −1, it has 3 O at 1.79 to 1.85 Å, where Zr had 7 O at 2.04 to 2.32 Å (of which 4 O are now 2.58 to 2.89 Å away), and lies 0.5 Å off the site.", "The defect's own relaxation in DD-RSH-CAM gained 0.09 eV at +1, 0.05 eV at 0 and 0.12 eV at −1.", "The functionals r²SCAN, HSE06 and DD-RSH-CAM agree that this defect can turn positive (a donor level) or negative (an acceptor level), and that it is stable at a charge of +1 and −1. A level counts here however deep it is, and needn't dope the crystal. The one level that can be compared is (+1/−1): r²SCAN, HSE06 and DD-RSH-CAM put it 45%, 46% and 50% of the way up their gaps, and differ by 5% of the gap. These results aren't independent: each hybrid starts from r²SCAN's structures and spins and tries no other charge, and r²SCAN takes HSE06's band edges.", "Across a series of dopants on Zr's site in this crystal, r²SCAN, HSE06 and DD-RSH-CAM agree on the trend of the levels that all three give as values. Among 12 dopants, 24 pairs of those levels have the same charges and lie at least 5% of the gap apart in some functional, and all three put 24 of these pairs in the same order. That leaves out any level that one of them doesn't settle, on which they may agree less. On whether a dopant can turn positive, negative, both or neither anywhere in the gap, they agree for 9 of the 10 whose stable charges all three give.", "The remaining notes are on the crystal's structure and ground state.", "The crystal lies 17 meV per atom above another structure of this formula, a measured one (COD 2300296) in space group P2_1/c."]}, "run_times": {"this_property": ["Our DFT code, r²SCAN DFPT permittivity and Born charges with their ground state (12 atoms, 72 k-points, further k-points of its own for the field's response): 13 s on 16 vCPUs (Intel Xeon).", "Our DFT code, RPA@r²SCAN dielectric matrix at one q-point with its ground state (12 atoms, 4 k-points, 1,227 empty bands, 150 eV screening cutoff): 19 s on 16 vCPUs (AMD EPYC).", "Our DFT code, DD-RSH-CAM single point (12 atoms, 36 k-points): 30 s on 16 vCPUs (Intel Xeon).", "Our DFT code, DD-RSH-CAM's screened stand-in single point with band energies (12 atoms, 36 k-points, bands at 8 k-points): 47 s on 16 vCPUs (Intel Xeon).", "Our DFT code, r²SCAN single point (12 atoms, 72 k-points): 4 s on 4 vCPUs (AMD EPYC).", "Our DFT code, HSE06 single point with band energies (12 atoms, 36 k-points, bands at 8 k-points): 55 s on 16 vCPUs (Intel Xeon).", "Our DFT code, r²SCAN single point with band energies (12 atoms, 128 k-points, bands at 4 k-points): 6 s on 4 vCPUs (AMD EPYC).", "Our DFT code, r²SCAN DFPT Γ-point phonons, permittivity and Born charges with their ground state (12 atoms, 72 k-points, further k-points of its own for the field's response): 13 s on 16 vCPUs (AMD EPYC).", "pydefect, finite-size charge corrections, 31 runs: 2 to 3 s each on 4 vCPUs, summing to 76 s.", "Its runs, timed or not, include those on the perfect crystal, and the semilocal search for the defect's structures."]}}